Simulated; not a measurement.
{"film": "amorphous In–Ga–Zn oxide (In:Ga:Zn = 5:1:6)", "defect": "an oxygen vacancy", "series": "Oxygen vacancies in amorphous In–Ga–Zn oxide (In:Ga:Zn = 5:1:6), from site to site", "method": "Plane-wave PAW DFT in our DFT code, at the one k-point (¼, ¼, ¼) and at the film's own fixed lattice. r²SCAN found the structures, with the middle of a smooth cutoff at 330 eV in the searches and then at 540 eV. HSE06, DD-PBE0 and HISS are single points at those structures, at 510 eV. DD-PBE0 has 1/ε∞ = 0.256 of exact exchange, by the film's calculated ε∞, and HISS is a double range-separated hybrid. An even number of electrons was relaxed without spin, and then tested for a lower magnetic state in r²SCAN, but in the hybrids only at saddles with a narrow gap. \"HSE06, relaxed\" is no single point, but has each structure converged again in HSE06. At each charge DFT relaxed starting structures about the site, and for a full shell that stayed there a learned potential proposed more. The lowest form at the site was taken, which needn't be the lowest in the cell. Where hops were searched, it then settled, step by step, into any lower minimum that it reaches with its electrons kept, either over less than 0.2 eV or, if that minimum is no hop away, by a way no higher than its lowest hop. Values are for the settled form unless they say otherwise. A vacancy lies at that O site of the perfect film which is left over when all O are matched to those by the least movement, so it can move while trapped electrons stay on some of the same metals. An ionised one often settles at another site, and its main level then includes that move. Annealing, which wasn't done, would let an ionised one find lower sites and the glass close up further about it, and so raise its levels. A formation energy has the Fermi level at the conduction edge, counts O from ½O₂ and H from ½H₂ at rest, and has Kumagai and Oba's correction for a charge's images. A level (q/q′) is the Fermi level at which those charges tie. Levels are counted from the same method's conduction edge in the perfect cell, with its atoms at rest, so a negative one is in the gap and a positive one in the band. That edge is at Γ, from a 2×2×2 mesh. Electrons that spread over more than a quarter of the atoms are the band's, and give no value. Atoms' shares and charges, lengths and harmonic wavenumbers are r²SCAN's. A free energy adds the ideal gas and three modes for each atom that comes or goes, and no other change in the film's vibrations or edges. To see whether the glass itself had relaxed, each full shell's form was undone, with any missing O put back in the best of up to 25 holes. A form one hop away wasn't, and may include such a gain. It's the end of one of the lowest few hops, and others may end lower. In, Ga and Zn count as bonded to O within 2.65, 2.35 and 2.5 Å, and to H within 2.45, 2.2 and 2.25. A bond to O is broken or made if it passes that by 0.15 Å on both sides. Coordinates are in Å from the O, the vacant site, the H or the middle of two H.", "film's_making": "The film is modelled by 7 cubic, periodic and stoichiometric cells of 162 atoms, with no surface and no hydrogen of their own. A learned potential cooled each from a melt, at 10 K/ps from 1,900 to 700 K, at no pressure. 1 more of this film's cells was dropped for beginning to crystallise. r²SCAN relaxed the cells to zero pressure, though a cube keeps a shear stress of about 1 GPa, and aged them: it put a vacancy (neutral, and +2) or a proton at each O, or a hydride beside each metal atom, relaxed, undid that and relaxed again, and kept any form that was over 0.04 eV lower with no O–O or metal–metal bond. A wider search can still find lower ones. A sputtered or ALD film isn't made so, and its structure may differ.", "known_errors": "At 34 sites r²SCAN's search was repeated with twice the effort and another seed. Of their 60 forms, 49 kept their energy within 0.05 eV. Seven came out lower, by up to 0.4 eV (about 30% of r²SCAN's gap), and four higher, by up to 0.75. Forms in five compositions were relaxed again in cells eight times as large, in r²SCAN at the lower cutoff and with no new search. Some bare vacancies then gave their electrons to the band, and fell by 0.4 to 1.5 eV (30% of r²SCAN's gap or more), so the small cell can hold forms that a film wouldn't. They were all three neutral ones whose filled level lay within 0.3 eV of the conduction edge, three of 13 from there to 0.7, and seven of nine at +1 within 0.6, but none of 13 deeper forms. With electrons kept at the defect, 39 levels moved by 0.05 eV (root mean square; 4% of that gap), and 81 formation energies by 0.06, but 20 others, in which more than five atoms move over 0.5 Å, by 0.18 (15%). At the same structures, 16 r²SCAN levels differed in VASP by 0.04 eV, and 40 formation energies by 0.07 (root mean squares; 3 and 5% of the gap). From each method's conduction edge, 29 levels lay on average 0.57 eV higher in r²SCAN than in the RPA with G₀W₀'s edge, and 0.40 higher in HSE06 (19 and 14% of G₀W₀'s gap). DD-PBE0's and HISS's differed from the RPA's by 2 and 5% of it (root mean squares), though their gaps are 17% wider. Where the ionised vacancy barely stays at its site, how far it settles depends on the search. ", "lab_check": "We found no measured thermodynamic level or formation energy of this defect in an amorphous film, so those and their trends with composition are unchecked. In crystalline ZnO, each method makes the vacancy deep, with no stable +1 charge, as is observed. Its filled level's depth there was 32% (1.0 eV) less than its absorption peak's energy in HSE06, which misses our bar of 0.8 eV, and 9 to 11% less in DD-PBE0 and HISS. With no bar set, 53 neutral vacancies' filled levels in amorphous InGaZnO₄ were compared with the mean optical depths of states in two sorts of transistor, which were put down to vacancies only by comparison with DFT. On average HSE06's were 17 and 31% too shallow, DD-PBE0's 36 and 13% too deep, and HISS's within 15%. HSE06's gap of amorphous InGaZnO₄ is 21% under measured ones, and DD-PBE0's and HISS's are 8 to 9% over.", "cell": {"atoms": "In30 Ga6 Zn36 O90", "side_Å": 12.73, "film's_density_g/cm³": 6.14}, "site": "cell 7, site 100 (In3Zn), an O that was chosen at random, apart from its cell's others", "that_O_in_the_perfect_film": {"its_metals_(and_how_many_O_each_has)": "Zn at 2.00 Å (4 O), In at 2.23 Å (5 O), In at 2.26 Å (5 O), In at 2.34 Å (5 O)", "Bader_charge_e": -1.29, "electron's_potential_energy_over_the_mean_at_O_eV": -0.17, "atoms_within_3.5_Å_xyz": "O 0.00 0.00 0.00; Zn 1.39 -0.37 -1.39; In -0.30 -2.16 0.46; In 0.42 0.78 2.08; In -0.92 2.13 -0.31; In -1.64 -0.30 -2.17; O -1.55 1.51 1.73; O -1.95 -2.01 -0.85; O -0.74 1.72 -2.33; O 2.41 0.95 1.52; O 1.69 -2.11 1.32; O 0.30 -1.07 -2.89; O 0.91 3.11 0.05; Zn 2.60 2.03 -0.17; O 2.39 1.26 -1.91; O 3.12 -1.09 -0.73; O -3.24 0.56 -0.92"}, "cell's_gap_eV": {"r²SCAN": 1.12, "HSE06": 2.21, "DD-PBE0": 2.95, "HISS": 3.11, "HSE06, relaxed": 2.25}, "calculated_static_permittivity_in_the_correction": 13.6, "charges": [{"charge": "+2", "starting_structures": "28, of which 4 went to another place or bonding", "has_settled_at_another_O_site": {"its_metals_(and_how_many_O_each_has)": "Zn at 1.92 Å (4 O), In at 2.12 Å (6 O), Zn at 2.16 Å (5 O), In at 2.16 Å (5 O)", "Bader_charge_e": -1.28, "electron's_potential_energy_over_the_mean_at_O_eV": 0.39}, "from_the_chosen_site_Å": 3.01, "film's_change": {"furthest_move": "O by 2.71 Å", "move_over_0.5_Å": "1 O", "bonds_broken": "2 In–O and 3 Zn–O", "bonds_made": "2 In–O and 2 Zn–O"}, "atoms_within_3.5_Å_xyz": "Zn -0.37 -1.13 1.76; In 1.82 1.20 0.17; O -0.72 -1.60 -1.34; In -2.13 -0.09 -0.89; Zn 1.18 -0.94 -1.86; O 1.28 0.18 2.03; O 1.29 1.00 -1.93; O -2.33 -0.87 1.03; O -1.58 1.87 -1.15; O 2.80 -0.60 -0.38; O -1.23 1.59 2.20; O 0.94 -2.57 1.41; O 0.75 3.01 0.25; Zn 0.34 -3.14 -0.29; Zn -0.39 1.75 -2.69; In -1.30 2.96 0.69; Zn 2.72 -1.58 1.49", "formation_energy_eV": {"r²SCAN": 1.87, "HSE06": 1.99, "DD-PBE0": 2.66, "HISS": 3.01, "HSE06, relaxed": 2.03}, "of_which_the_images'_correction_in_r²SCAN_eV": 0.41, "a_lower_form_one_hop_away": {"hop": "the vacancy moves", "barrier_in_r²SCAN_eV": 0.9, "formation_energy_eV": {"r²SCAN": 1.59, "HSE06": 1.65, "DD-PBE0": 2.32, "HISS": 2.57, "HSE06, relaxed": 1.68}}, "formation_energy_at_the_chosen_site,_before_it_settles_eV": {"r²SCAN": 2.68, "HSE06": 2.79, "DD-PBE0": 3.47, "HISS": 3.79, "HSE06, relaxed": 2.85}}, {"charge": "+1", "starting_structures": "4, of which 3 gave electrons to the conduction band", "trapped_electrons": {"of_the_highest_filled_level": "Zn with 3 O has 18% (and gains 0.25 e), In with 4 O has 14% (and gains 0.30 e)", "closest_of_those_metals": "Zn–In at 3.10 Å, against 3.07 in the perfect film"}, "film's_change": {"furthest_move": "O by 0.75 Å", "move_over_0.5_Å": "3 O and 1 Zn", "bonds_broken": "1 In–O and 3 Zn–O", "bonds_made": "1 In–O and 2 Zn–O"}, "trapped_electrons'_Kohn–Sham_level_eV": {"r²SCAN": -0.31, "HSE06": -0.79, "DD-PBE0": -1.48, "HISS": -1.3, "HSE06, relaxed": -0.82}, "formation_energy_eV": {"r²SCAN": 3.72, "HSE06": 3.59, "DD-PBE0": 3.95, "HISS": 4.22, "HSE06, relaxed": 3.61}, "of_which_the_images'_correction_in_r²SCAN_eV": 0.11}, {"charge": "0", "starting_structures": "39, of which 9 gave electrons to the conduction band", "trapped_electrons": {"of_the_highest_filled_level": "Zn with 3 O has 17% (and gains 0.47 e), In with 4 O has 13% (and gains 0.52 e)", "closest_of_those_metals": "Zn–In at 2.71 Å, against 3.07 in the perfect film"}, "film's_change": {"furthest_move": "O by 0.76 Å", "move_over_0.5_Å": "3 O and 1 Zn", "bonds_broken": "3 Zn–O", "bonds_made": "1 In–O and 2 Zn–O"}, "atoms_within_3.5_Å_xyz": "Zn 0.82 -0.21 -1.33; In -0.19 -2.03 0.40; In 0.44 0.83 2.15; O -0.54 1.35 -1.97; O -1.44 1.53 1.55; In -0.98 2.59 -0.38; In -1.84 -0.35 -2.20; O 2.40 0.86 1.54; O -2.04 -2.00 -0.86; O 2.26 1.04 -1.82; O 1.84 -2.20 1.34; O 0.18 -1.10 -3.01; Zn 2.61 1.90 -0.14; O 1.02 3.10 0.10", "trapped_electrons'_Kohn–Sham_level_eV": {"r²SCAN": -0.4, "HSE06": -0.96, "DD-PBE0": -1.65, "HISS": -1.46, "HSE06, relaxed": -1.01}, "formation_energy_eV": {"r²SCAN": 3.63, "HSE06": 3.27, "DD-PBE0": 3.3, "HISS": 3.57, "HSE06, relaxed": 3.25}, "a_lower_form_one_hop_away": {"hop": "the vacancy moves", "barrier_in_r²SCAN_eV": 2.11, "formation_energy_eV": {"r²SCAN": 3.35, "HSE06": 3.13, "DD-PBE0": 3.16, "HISS": 3.53, "HSE06, relaxed": 3.13}}}], "level_(+2/0)_from_the_conduction_edge_eV": {"r²SCAN": 0.88, "HSE06": 0.64, "DD-PBE0": 0.32, "HISS": 0.28, "HSE06, relaxed": 0.61}, "that_level_with_the_lower_forms_one_hop_away_eV": {"r²SCAN": 0.88, "HSE06": 0.74, "DD-PBE0": 0.42, "HISS": 0.48, "HSE06, relaxed": 0.72}, "stable_charge_at_the_conduction_edge,_before_any_hop": {"r²SCAN": "+2", "HSE06": "+2", "DD-PBE0": "+2", "HISS": "+2", "HSE06, relaxed": "+2"}, "those_methods_agree_on_it": true, "levels_with_every_charge_at_the_chosen_site_eV": {"(+2/0)": {"r²SCAN": 0.47, "HSE06": 0.24, "DD-PBE0": -0.09, "HISS": -0.11, "HSE06, relaxed": 0.2}, "(+2/+1)": {"r²SCAN": 1.04, "HSE06": 0.8, "DD-PBE0": 0.48, "HISS": 0.43, "HSE06, relaxed": 0.76}, "(+1/0)": {"r²SCAN": -0.09, "HSE06": -0.32, "DD-PBE0": -0.65, "HISS": -0.65, "HSE06, relaxed": -0.35}}, "correlation_energy_U_there,_the_second_electron's_level_less_the_first's_eV": {"r²SCAN": -1.13, "HSE06": -1.12, "DD-PBE0": -1.13, "HISS": -1.08, "HSE06, relaxed": -1.12}, "notes": ["At charge +1, in r²SCAN, the highest filled level lies over the conduction edge or within 0.6 eV of it, so in a larger cell the band may take its electrons.", "At charge 0, r²SCAN's search found a way under 0.2 eV high on which it gives electrons to the conduction band."], "note_on_the_runs": "A run of rough relaxations has up to four, with the time of all and the steps of the longest.", "run_times": ["rough r²SCAN relaxations of a search, in our DFT code, 36 runs (161 to 162 atoms): 50 to 666 s each on 8 vCPUs (AMD EPYC, Intel Xeon).", "relaxations with a learned potential, and not DFT, 2 runs (161 atoms): 4 to 7 s each on one shared H100.", "r²SCAN relaxation and single point, in our DFT code, 5 runs (161 to 162 atoms): 212 to 353 s each on 8 vCPUs (AMD EPYC).", "single points in HSE06, DD-PBE0, HISS, with the search for lower states, in our DFT code, 5 runs (161 to 162 atoms): 36 to 143 s each on one H200.", "HSE06 relaxation and single point, in our DFT code, 5 runs (161 to 162 atoms): 20 to 49 s each on one H200.", "rough r²SCAN relaxations of a search, in our DFT code (161 atoms): 228 s on 4 vCPUs (AMD EPYC).", "the molecule O₂ in each method, in our DFT code (2 atoms): 66 s on one H200.", "r²SCAN force constants by finite differences, in our DFT code (162 atoms): 268 s on 8 vCPUs (AMD EPYC).", "r²SCAN relaxation and single point, in our DFT code (162 atoms): 15 s on one H200.", "single points in r²SCAN, HSE06, DD-PBE0, HISS, with the search for lower states, in our DFT code (162 atoms): 116 s on one H200.", "single points in HSE06, with the search for lower states, in our DFT code (162 atoms): 35 s on one H200."]}